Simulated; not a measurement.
{"formula": "Ba2PtUS6", "space_group": "I4/m", "property": "orbital make-up of the electronic states", "method": {"name": "r²SCAN+rVV10, with Löwdin's projections of the states", "program": "our DFT code", "known_error": "In our tests on 61 crystals, our DFT code and VASP agreed within 0.05 eV on a centre and 1 point on a share nine times in ten, but another choice of orbitals often changes a share by 10 to 60% of itself, and typically moves a centre by 0.1 eV, or by 0.3 for an early metal's d and 0.7 for a metal's p."}, "notes": ["Our DFT code projects the states on free atoms' orbitals, made orthogonal by Löwdin's method, and our own script averages over energy, so counts and shares are approximate.", "A shell's centre is the mean energy of the middle 80% of its filled states, over all its element's atoms, and its marks are the means around their 10% and 90% points. Its count includes its share of the bonds, so a formally empty shell has one too.", "Energies are from the valence-band top, and states are counted down to −12 eV, or −17 for Ba 5p, U 6d and S 3p. A shell may have gaps between its marks, so its centre is a mean and needn't be a level. Weight in a distant band can pull a mark far out, and the centre too.", "In reality the 5f states of U are much changed by spin–orbit coupling and by correlation, which are left out, so their figures are only a rough guide.", "The shares of the highest filled and the lowest empty state are means over any states that are degenerate with them. Those within 0.3 eV can differ, since a flatter band nearby can outweigh that state.", "The rest of the states lies in shells that aren't named, such as most elements' outer s, or in no orbital, as between the atoms. Most metals' empty p shells aren't projected on, so their neighbours' counts and shares take in part of that weight.", "The empty d shell of Ba is projected on for the shares, and not for the counts.", "The d shells of Ba and U are wide enough to take in part of the neighbours' states, so their weight in the filled states can be too high.", "These states are calculated without spin–orbit coupling, which would split Ba 5p and Pt 5d.", "The remaining notes are on the crystal's structure and ground state.", "With spin–orbit coupling a gap in r²SCAN+rVV10 is usually too narrow, so it needn't be nearer the real one than the gap without."], "caution": "The crystal's structure or ground state is in some doubt; see the notes after the results.", "values": {"filled_shells": {"Ba 5p": {"electrons_per_atom": 6.0, "centre_eV": -12.53, "lower_mark_eV": -13.1, "upper_mark_eV": -11.6}, "Pt 5d": {"electrons_per_atom": 8.6, "centre_eV": -2.72, "lower_mark_eV": -5.2, "upper_mark_eV": -0.3}, "U 6d": {"electrons_per_atom": 3.0, "centre_eV": null, "lower_mark_eV": null, "upper_mark_eV": -1.6}, "U 5f": {"electrons_per_atom": 2.9, "centre_eV": -1.32, "lower_mark_eV": -3.0, "upper_mark_eV": -0.3}, "S 3p": {"electrons_per_atom": 4.7, "centre_eV": -2.37, "lower_mark_eV": -4.6, "upper_mark_eV": -0.6}}, "shares_within_0.3_eV_of_the_valence_band_top_percent": {"S 3p": 43, "Pt 5d": 33, "U 5f": 15, "Ba 5d": 2, "U 6d": 1, "the rest": 7}, "shares_within_0.3_eV_of_the_conduction_band_bottom_percent": {"U 5f": 84, "S 3p": 6, "Pt 5d": 4, "U 6d": 2, "Ba 5d": 1, "the rest": 3}, "shares_of_the_highest_filled_state_percent": {"S 3p": 35, "Pt 5d": 33, "U 5f": 23, "Ba 5d": 1, "the rest": 7}, "shares_of_the_lowest_empty_state_percent": {"U 5f": 97, "S 3p": 1, "Ba 5d": 1, "the rest": 1}}, "structure": {"cell": {"a": 6.625, "c": 11.276}, "sites": [["Ba", "4d", 0, 0.5, 0.25], ["Pt", "2a", 0, 0, 0], ["U", "2b", 0, 0, 0.5], ["S", "4e", 0, 0, 0.2747], ["S", "8h", 0.171, 0.3049, 0]], "relaxed_in": "r²SCAN+rVV10", "starting_structure": "a calculated one from the Alexandria database"}, "ground_state": {"method": "r²SCAN+rVV10", "program": "our DFT code", "energy_above_hull_meV_per_atom": 67, "magnetic_order": "none"}, "notes_on_the_results": {"notes": ["Part of U 6d lies far down, among the s bands, which pull its lower mark down to −12.7 eV, and can pull its centre too, which comes out at −4.96 eV, so neither is given as a value.", "The highest energy at which Ba 5p holds most of the states is −12.26 eV, with no empty range between that and the next filled states.", "The remaining notes are on the crystal's structure and ground state.", "At its size, the gap in r²SCAN+rVV10 is typically 20 to 40% too narrow, by our tests, and can be under half the real one."]}, "run_times": {"this_property": ["Our DFT code, r²SCAN+rVV10 single point with density of states, 2 runs (10 atoms, 5×5×5 k-mesh, 10×10×10 k-mesh for the density of states): 22 to 29 s each on 16 vCPUs (Intel Xeon).", "Of these, the runs added for the analysis of the shells (methods run: r²SCAN+rVV10) used 5.9 vCPU-minutes.", "Of these, the runs added for the analysis of the band edges (methods run: r²SCAN+rVV10) used 7.7 vCPU-minutes.", "A calculation may also rest on runs that weren't added for it."]}}